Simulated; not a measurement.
{"formula": "Ba3V4O13", "space_group": "C2/c", "property": "the electronic and static permittivities, Born charges and optical vibrations at Γ", "method": {"name": "the dielectric response, starting from the crystal as relaxed in PBE+D3", "program": "our DFT code", "run_in": "PBE+D3", "as_run": ["Our DFT code calculated the response to a field and the vibrations at Γ by perturbation theory in PBE+D3, for the relaxed crystal."], "by_quantity": ["birefringence: PBE+D3, of the electrons alone, at long wavelengths; in size", "refractive index: PBE+D3, of the electrons alone, at long wavelengths"], "in_general": "Perturbation theory gives the electronic permittivity and, except in most magnets, the Born charges. Where it can't take the ground state's functional, another stands in. Harmonic vibrations give the ions' part. Against measurements, r²SCAN's electronic permittivity was typically 5% off (HSE06's 2%), at worst 31% high or 66% low, and the top frequency 3%. Across 120 crystals, r²SCAN's static permittivity was typically 4% off below 20, and 21% above. Our DFT code gives the electrons' response and force constants. A repeat uses VASP. Our own scripts take slopes where runs give only forces or Berry phases, impose symmetry and sum rules, find the modes, and apply Gonze and Lee's formulas."}, "notes": ["Our DFT code calculated the response to a field and the vibrations at Γ by perturbation theory in PBE+D3, for the relaxed crystal."], "structure": {"cell": {"a": 15.903, "b": 8.884, "c": 10.253, "beta": 111}, "sites": [["Ba", "4e", 0, 0.0965, 0.25], ["Ba", "8f", 0.2025, 0.1735, 0.6895], ["V", "8f", 0.0898, 0.1947, -0.0025], ["V", "8f", 0.1104, 0.4742, 0.3643], ["O", "4e", 0, 0.4171, 0.25], ["O", "8f", 0.0209, 0.1585, 0.5452], ["O", "8f", 0.1081, 0.3963, -0.0071], ["O", "8f", 0.1295, 0.0991, 0.8886], ["O", "8f", 0.1438, 0.1385, 0.1649], ["O", "8f", 0.1629, 0.3164, 0.4364], ["O", "8f", 0.1671, 0.4533, 0.7715]], "relaxed_in": "PBE+D3", "starting_structure": "a measured one from the Crystallography Open Database"}, "values": {"electronic_permittivity": 3.51, "static_permittivity": 10.4, "refractive_index": 1.874, "birefringence": 0.057, "lowest_optical_vibration_at_Γ_in_cm⁻¹": 46, "highest_vibration_at_Γ_without_the_longitudinal_shift_in_cm⁻¹": 940, "highest_vibration_at_Γ_with_the_longitudinal_shift_in_cm⁻¹": 957}, "notes_on_the_results": {"notes": ["Electronic permittivity ε∞, with the ions held: 3.61 along b, and from 3.39 to 3.53 in the plane of a and c, with a mean of 3.51. Well below the gap and above the vibrations, the mean gives a refractive index of 1.874, and the birefringence is 0.057.", "Born charges in e, as means over directions, with their range over an element's sites: Ba +2.74 to +3.08, V +3.23 to +3.61, O −2.07 to −1.50.", "Static permittivity, with the ions free and the cell held: 11.0 along b, and from 9.54 to 10.7 in the plane of a and c, with a mean of 10.4. Of the 6.89 that the ions add to the mean, 0.82 comes from the vibration at 110 cm⁻¹ (kinetic energy 62% O, 24% V and 14% Ba), 0.81 from that at 134 cm⁻¹ (44% Ba, 34% O and 23% V) and 0.79 from that at 52 cm⁻¹ (48% O, 30% Ba and 22% V). The polar vibrations' mean frequency, weighted by what each adds and taken over inverse squares, is 94 cm⁻¹.", "Optical vibrations at Γ, without the longitudinal shift, run from 46 to 940 cm⁻¹, and number 117. The lowest one's kinetic energy is 51% O, 29% Ba and 19% V, and the highest one's 82% O and 18% V. With the field that a long polar wave brings, the highest frequency in any direction is 957 cm⁻¹, and that vibration's kinetic energy is 73% O and 27% V."]}, "run_times": {"this_calculation": ["Our DFT code, PBE+D3 DFPT Γ-point phonons, permittivity and Born charges with their ground state (40 atoms, 18 k-points): 17 min on 16 vCPUs (AMD EPYC)."]}}